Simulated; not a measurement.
{"formula": "Ni2Ga2Ge", "space_group": "P-3m1", "property": "electric field gradients and quadrupole couplings", "method": {"name": "r²SCAN", "program": "our DFT code", "known_error": "In our tests on 74 crystals, 83 quadrupole couplings of various elements lay typically 10% from the measured ones, and within 25% four times in five, though small ones can be far off."}, "notes": ["The gradients are for atoms at rest. Vzz is the tensor's principal value of largest size. A coupling is the size of eQVzz/h, for the isotope's tabulated quadrupole moment Q (Stone, IAEA, INDC(NDS)-0833, 2021).", "The gradient at Ni is less sure than the known error says. In our repeats of gradients over 0.3 × 10²¹ V/m² that passed our other checks, our DFT code's and VASP's sizes differed by over a quarter at 17 of 48 sites of Ni and 12 of 44 of Ir, against 4% of all others."], "caution": "Some of these results are doubtful; see the notes after them.", "values": {"sites": {"Ni": {"Vzz_1e21_V_per_m2": -0.2, "asymmetry": 0.0, "isotope": "61Ni", "quadrupole_coupling_size_MHz": 0.782, "highest_NQR_line_MHz": 0.391}, "Ga": {"Vzz_1e21_V_per_m2": -5.83, "asymmetry": 0.0, "Vzz_axis": "along c (towards a neighbouring Ni)", "isotope": "69Ga", "quadrupole_coupling_size_MHz": 24.1, "highest_NQR_line_MHz": 12.0}, "Ge": {"Vzz_1e21_V_per_m2": 14.3, "asymmetry": 0.0, "isotope": "73Ge", "quadrupole_coupling_size_MHz": 67.8, "highest_NQR_line_MHz": 11.3}}}, "structure": {"cell": {"a": 4.013, "c": 4.907}, "sites": [["Ni", "2d", "1/3", "2/3", 0.1436], ["Ga", "2d", "1/3", "2/3", 0.6357], ["Ge", "1a", 0, 0, 0]], "relaxed_in": "r²SCAN", "starting_structure": "a calculated one from the Alexandria database"}, "ground_state": {"method": "r²SCAN", "program": "our DFT code", "energy_above_hull_meV_per_atom": 51, "magnetic_order": "none"}, "notes_on_the_results": {"notes": ["By Löwdin's projections, Ga's p orbital along the axis of Vzz holds 0.85 electrons, and the two across it 0.71 each on average. These counts move charge from anions to cations, so they compare only between sites with like neighbours, and to about 0.03 electron. In our tests an imbalance of under 0.2 electron followed the gradient poorly.", "At Ni and Ge, a coarser mesh of k-points may change the gradient by up to a quarter, or by 0.04 × 10²¹ V/m² where it is small."]}, "run_times": {"this_property": ["Our DFT code, r²SCAN single point with electric field gradients (5 atoms, 6,174 k-points): 11 s on 16 vCPUs (AMD EPYC).", "Our DFT code, r²SCAN single point with electric field gradients (5 atoms, 3,159 k-points): 13 s on 4 vCPUs (AMD EPYC).", "Our DFT code, r²SCAN single point (5 atoms, 1,152 k-points): 9 s on 4 vCPUs (AMD EPYC).", "Together these used 4.4 vCPU-minutes."]}}